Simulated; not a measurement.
{"formula": "ZrAlSb2", "space_group": "Amm2", "property": "orbital make-up of the electronic states", "method": {"name": "r²SCAN, with Löwdin's projections of the states", "program": "our DFT code", "known_error": "In our tests on 61 crystals, our DFT code and VASP agreed within 0.05 eV on a centre and 1 point on a share nine times in ten, but another choice of orbitals often changes a share by 10 to 60% of itself, and typically moves a centre by 0.1 eV, or by 0.3 for an early metal's d and 0.7 for a metal's p."}, "notes": ["Our DFT code projects the states on free atoms' orbitals, made orthogonal by Löwdin's method, and our own script averages over energy, so counts and shares are approximate.", "A shell's centre is the mean energy of the middle 80% of its filled states, over all its element's atoms, and its marks are the means around their 10% and 90% points. Its count includes its share of the bonds, so a formally empty shell has one too.", "Energies are from the Fermi level, and states are counted down to −17 eV. A shell may have gaps between its marks, so its centre is a mean and needn't be a level. Weight in a distant band can pull a mark far out, and the centre too.", "Densities of states are of both spins, and are converged to about 5%, except beside narrow peaks and in dips. Those at the Fermi level are averaged over about 0.1 eV, so beside a steep edge they take in its tail.", "The rest of the states lies in shells that aren't named, such as most elements' outer s, or in no orbital, as between the atoms. Most metals' empty p shells aren't projected on, so their neighbours' counts and shares take in part of that weight.", "These states are calculated without spin–orbit coupling, which would split Sb 5p."], "values": {"filled_shells": {"Zr 4d": {"electrons_per_atom": 3.2, "centre_eV": -2.17, "lower_mark_eV": -6.2, "upper_mark_eV": -0.6}, "Al 3p": {"electrons_per_atom": 2.0, "centre_eV": null, "lower_mark_eV": null, "upper_mark_eV": -0.9}, "Sb 5s": {"electrons_per_atom": 1.5, "centre_eV": -9.35, "lower_mark_eV": -11.0, "upper_mark_eV": -4.8}, "Sb 5p": {"electrons_per_atom": 3.5, "centre_eV": -2.89, "lower_mark_eV": -5.8, "upper_mark_eV": -0.9}}, "states_at_the_fermi_level_per_eV_per_atom": 0.27, "mean_states_per_eV_per_atom_in_ranges_from_the_fermi_level": {"−1.5 to 0 eV": 0.55, "−0.3 to 0 eV": 0.26, "0 to 0.3 eV": 0.32, "0 to 1.5 eV": 0.32}, "shares_at_the_fermi_level_percent": {"Sb 5p": 44, "Zr 4d": 33, "Al 3p": 13, "Sb 5s": 2, "the rest": 8}, "states_at_the_fermi_level_per_eV_per_atom_of_its_element": {"Zr 4d": 0.36, "Al 3p": 0.14, "Sb 5s": 0.013, "Sb 5p": 0.24}}, "structure": {"cell": {"a": 4.135, "b": 3.952, "c": 11.255}, "sites": [["Zr", "2a", 0, 0, 0], ["Al", "2b", 0.5, 0, 0.1854], ["Sb", "2a", 0, 0, 0.7088], ["Sb", "2b", 0.5, 0, 0.4231]], "relaxed_in": "r²SCAN", "starting_structure": "a calculated one from the Alexandria database"}, "ground_state": {"method": "r²SCAN", "program": "our DFT code", "energy_above_hull_meV_per_atom": 62, "magnetic_order": "none"}, "notes_on_the_results": {"notes": ["Part of Al 3p lies far down, among the s bands, which pull its lower mark down to −10.3 eV, and can pull its centre too, which comes out at −4.41 eV, so neither is given as a value.", "Within 1.5 eV of the Fermi level the density of states, per eV and atom and averaged over about 0.1 eV, is highest (0.74) at the upper end of that range. Within 1.5 eV of the Fermi level it is lowest (0.069) at +0.90 eV."]}, "run_times": {"this_property": ["Our DFT code, r²SCAN single point with density of states (4 atoms, 900 k-points, 5,184-point k-mesh for the density of states): 20 s on 16 vCPUs (AMD EPYC)."]}}